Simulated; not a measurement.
{"formula": "InAl7N8", "space_group": "Cm", "property": "a dopant's or impurity's charge states, levels and formation energy", "of": {"defect": "Cl on N's site", "site": ["N", "2a", 0.6919, 0, 0.0059]}, "series": ["Guests on N's site in InAl7N8 (Cm)", "Cl on N's site in different crystals"], "results": {"r²SCAN": {"method": {"name": "r²SCAN supercell at one k-point, searched from several starting structures in PBEsol, corrected for its size, and set against HSE06's band edges, with the energies of the states that are stable or nearly so from a larger supercell of 128 atoms", "program": "VASP 6.6.1 for the supercells and the alignment of the band edges, and our DFT code for the host's permittivities, gap in HSE06 and competing phases, with our own scripts for the search, the relaxations and the size correction", "known_error": "As it's run here, against 16 measured levels of s and p elements on a site (12 in Si or Ge), this method was 0.09 eV off on average, or 7% of the gap (34% at worst), where guessing mid-gap is 31% off. That passed our mark. It gave no value for 2 more. The tests of the method as it's run here weren't blind: the calculation, and our rules for which values count, were refined after results on those cases had been seen, though nothing was fitted to them. Formation energies were checked only for 8 interstitial 3d metals in Si, and were 0.43 eV (16%) from measured ones on average, and mostly too low.", "formation_energies": "They are VASP's, all lowered by 0.19 eV, which is our DFT code's difference from it on single points at a charge of +2, each with its own elements. That is because VASP's PAW files here are lighter."}, "values": {"host_band_gap_in_HSE06_eV": 4.53, "stable_charges": [2, 1], "further_charges_may_be_stable": true, "transition_levels": [{"charges": "+2/+1", "above_valence_band_eV": null, "below_conduction_band_eV": null}], "formation_energy_with_fermi_level_at_valence_band_top_eV": {"+2": -1.11, "+1": null}, "formation_energy_with_fermi_level_in_mid_gap_eV": 3.42, "growth_for_these_energies": {"chemical_potentials_from_elements_at_0_K_eV": {"Cl": -1.95, "N": -0.2}, "in_equilibrium_with": ["the phases into which the crystal would decompose, in its place", "elemental In", "solid InN from the Materials Project", "solid In₇Cl₉ from the Materials Project"]}, "unpaired_electrons": {"+2": 0, "+1": 1}}, "bader_charges": {"method": "Bader's partition of r²SCAN's density in our DFT code, on VASP's structures and spins, in units of e. They are usually much smaller than formal charges.", "by_the_cell's_charge": {"+2": {"guest": -0.97, "atom_that_it_replaces": -2.48, "nearest_neighbours": [{"element": "Al", "count": 4, "mean_charge": 2.49, "in_the_perfect_crystal": 2.5}]}}}, "second_code": {"method": "Our DFT code repeated the stable states in r²SCAN as single points on VASP's structures and spins, with its own PAW files and its own energies of the elements. It then searched each for a lower electronic state, with the spin free and the atoms held. The structures, the band edges, any change in a larger supercell and any hydrogen-like estimate are taken from the first calculation, so those aren't checked. For a localised carrier only the closed shell at its structure was repeated, since its energy is taken from that.", "formation_energy_from_the_elements_in_mid_gap": {"dft_eV": 1.66, "difference_as_percent": -10.4}, "search_by_charge": {"+2": "It found no state more than 0.05 eV lower."}}}, "HSE06": {"method": {"name": "HSE06 supercell at one k-point, with the atoms relaxed from where r²SCAN left them after a search in PBEsol, and corrected for its size, with r²SCAN's changes of energy in a larger supercell of 128 atoms", "program": "Our DFT code, after the semilocal runs in VASP 6.6.1, with our own scripts for the search, the relaxations and the size correction", "known_error": "As it's run here, against 18 measured levels of s and p elements on a site (13 in Si or Ge), this method was 0.08 eV off on average, or 9% of the gap (36% at worst), and mostly too high, where guessing mid-gap is 32% off. That passed our mark. The tests of the method as it's run here weren't blind: the calculation, and our rules for which values count, were refined after results on those cases had been seen, though nothing was fitted to them."}, "values": {"host_band_gap_eV": 4.54, "stable_charges": null, "transition_levels": [{"charges": "+2/0", "above_valence_band_eV": null, "below_conduction_band_eV": null}]}}, "DD-RSH-CAM": {"method": {"name": "DD-RSH-CAM supercell at one k-point, with the atoms relaxed from where r²SCAN left them after a search in PBEsol, and corrected for its size, with r²SCAN's changes of energy in a larger supercell of 128 atoms", "program": "Our DFT code, after the semilocal runs in VASP 6.6.1, with our own scripts for the search, the relaxations and the size correction", "known_error": "As it's run here, against 16 measured levels of s and p elements on a site (13 in Si or Ge), this method was 0.10 eV off on average, or 10% of the gap (42% at worst), and mostly too high, where guessing mid-gap is 31% off. That passed our mark. It gave no value for 2 more. The tests of the method as it's run here weren't blind: the calculation, and our rules for which values count, were refined after results on those cases had been seen, though nothing was fitted to them."}, "values": {"host_band_gap_eV": 5.22, "stable_charges": null, "transition_levels": [{"charges": "+2/0", "above_valence_band_eV": null, "below_conduction_band_eV": null}]}}}, "formation_energy_from_the_elements_in_mid_gap": {"about": "The guest comes from its element at 0 K, and any atom that it replaces returns to its own, so no compound limits their chemical potentials. The Fermi level is in the middle of HSE06's gap, and each method has its own lowest charge there. The elements have r²SCAN's structures and magnetic orders in each method, but for weak moments and moves worth under 0.05 eV, and any change that r²SCAN found in a larger supercell is added in each. Unless it's noted otherwise, the r²SCAN and rev-vdW-DF2 values are VASP's, shifted by our DFT code's difference from it on single points in r²SCAN. The HSE06 value comes from the same code and supercells as its levels, with no dispersion forces. The rev-vdW-DF2 value comes from single points in VASP on r²SCAN's structures and spins, at each charge within 0.5 eV of the lowest in r²SCAN. HSE06's and rev-vdW-DF2's formation energies haven't been checked against measurements.", "r²SCAN": {"program": "VASP, shifted towards our DFT code", "charge": 2, "energy_eV": 1.66}, "HSE06": {"program": "our DFT code", "charge": 2, "energy_eV": 1.68, "by_charge_with_fermi_level_at_valence_band_top_eV": {"+2": -2.86}}, "rev-vdW-DF2": {"program": "VASP, shifted towards our DFT code", "charge": 2, "energy_eV": 1.84}, "agreement": {"on_the_sign": "they agree", "spread_eV": 0.18, "spread_as_percent_of_the_mean_size": 10}}, "explaining_quantities": {"about": "These are for the first supercell, and the charges that came out stable, except those whose energy is only an estimate. Each functional relaxes from the last one's structure, and stops once it's predicted to gain under 8 meV more (16 in r²SCAN, after its first step), so distances may be a few hundredths of an Å off its own minimum, or still the last one's. One k-point can split bonds that should be equal, by as much as 6% for a soft centre in a narrow gap, and so a splitting of that size doesn't show a real distortion. A guest's move off its site may be false too. Orbitals are Kohn–Sham ones at the supercell's one k-point, which misses the band edges, and count from that functional's own valence-band top with no correction for the cell's charge, so they aren't transition levels. The nearest atoms needn't all be bonded.", "host_band_edges_on_r²SCAN's_structure_with_the_mean_potentials_aligned": {"r²SCAN": {"valence_band_top_eV": 0.0, "conduction_band_bottom_eV": 3.81}, "HSE06": {"valence_band_top_eV": -0.63, "conduction_band_bottom_eV": 3.9}}, "host_static_permittivity_in_r²SCAN_principal_values": [8.3, 8.3, 9.5], "r²SCAN": {"moments_and_shares": "within VASP's atomic spheres", "nearest_atoms_of_the_replaced_atom_Å": {"Al": [1.93, 1.93, 1.93, 1.95]}, "by_charge": {"+2": {"nearest_atoms_Å": {"Al": [2.32, 2.33, 2.33, 2.62]}, "guest_off_its_site_Å": 0.06, "largest_move_of_a_host_atom_Å": 0.73, "the_cell's_moment_μB": 0, "highest_filled_orbital": {"eV": -0.22, "percent_on_the_guest": 0}, "lowest_empty_orbital": {"eV": 4.45, "percent_on_the_guest": 1}}, "+1": {"is_settled": false, "nearest_atoms_Å": {"Al": [2.34, 2.34, 2.35, 2.59]}, "guest_off_its_site_Å": 0.08, "largest_move_of_a_host_atom_Å": 0.71, "percent_of_the_trapped_carrier_on_the_guest": 0}}}, "HSE06": {"moments_and_shares": "Hirshfeld's and Voronoi's, in our DFT code", "nearest_atoms_of_the_replaced_atom_Å": {"Al": [1.93, 1.93, 1.93, 1.95]}, "by_charge": {"+2": {"is_settled": false, "nearest_atoms_Å": {"Al": [2.34, 2.35, 2.35, 2.62]}, "guest_off_its_site_Å": 0.07, "largest_move_of_a_host_atom_Å": 0.74, "the_cell's_moment_μB": 0, "highest_filled_orbital": {"eV": -0.23, "percent_on_the_guest": 0}, "lowest_empty_orbital": {"eV": 5.23, "percent_on_the_guest": 1}}, "0": {"is_settled": false, "nearest_atoms_Å": {"Al": [2.31, 2.32, 2.61, 2.74]}, "guest_off_its_site_Å": 0.07, "largest_move_of_a_host_atom_Å": 0.84, "the_cell's_moment_μB": 0, "highest_filled_orbital": {"eV": 2.96, "percent_on_the_guest": 0}, "lowest_empty_orbital": {"eV": 5.47, "percent_on_the_guest": 1}}}}, "DD-RSH-CAM": {"moments_and_shares": "Hirshfeld's and Voronoi's, in our DFT code", "nearest_atoms_of_the_replaced_atom_Å": {"Al": [1.93, 1.94, 1.94, 1.96]}, "by_charge": {"+2": {"is_settled": false, "nearest_atoms_Å": {"Al": [2.34, 2.35, 2.35, 2.64]}, "guest_off_its_site_Å": 0.06, "largest_move_of_a_host_atom_Å": 0.74, "the_cell's_moment_μB": 0, "highest_filled_orbital": {"eV": -0.24, "percent_on_the_guest": 0}, "lowest_empty_orbital": {"eV": 6.01, "percent_on_the_guest": 1}}, "0": {"is_settled": false, "nearest_atoms_Å": {"Al": [2.31, 2.32, 2.63, 2.76]}, "guest_off_its_site_Å": 0.06, "largest_move_of_a_host_atom_Å": 0.85, "the_cell's_moment_μB": 0, "highest_filled_orbital": {"eV": 3.18, "percent_on_the_guest": 0}, "lowest_empty_orbital": {"eV": 6.26, "percent_on_the_guest": 1}}}}}, "structure": {"host": {"relaxed_in": "r²SCAN", "relaxed_by": "our DFT code", "cell": {"a": 10.17, "b": 6.315, "c": 7.464, "beta": 132.77}, "sites": [["In", "2a", 0, 0, 0], ["Al", "2a", 0.0872, 0, 0.6678], ["Al", "2a", 0.5008, 0, 0.0076], ["Al", "2a", 0.5767, 0, 0.6676], ["Al", "4b", 0.2497, 0.2528, 0.5039], ["Al", "4b", 0.3373, 0.2498, 0.1753], ["N", "2a", 0.2086, 0, 0.0022], ["N", "2a", 0.277, 0, 0.6695], ["N", "2a", 0.6919, 0, 0.0059], ["N", "2a", 0.7506, 0, 0.6437], ["N", "4b", 0.0273, 0.2674, 0.1858], ["N", "4b", 0.439, 0.2528, 0.5054]], "starting_structure": "an ordered model of a disordered alloy, made by putting other elements into a structure from the Materials Project or the Crystallography Open Database and relaxing it with the learned potential PET-OMat"}, "defect_in_r²SCAN": {"supercell_vectors_Å": [[-5.07, 6.315, 5.478], [5.07, 6.315, -5.478], [-5.1, 6.315, -5.481]], "the_16_nearest_atoms_from_the_guest_by_charge_Å": {"+2": [["Al", 0.72, 0.0, -2.21], ["Al", 0.82, -1.88, 1.12], ["Al", 0.82, 1.88, 1.12], ["Al", -2.62, 0.0, -0.01], ["N", -2.53, 0.0, -1.89], ["N", -2.61, -1.51, 1.01], ["N", -2.61, 1.51, 1.01], ["N", 0.04, -1.58, 2.76], ["N", 0.04, 1.58, 2.76], ["N", 0.25, -3.18, -0.02], ["N", 0.25, 3.18, -0.02], ["N", 0.02, -1.61, -2.78], ["N", 0.02, 1.61, -2.78], ["N", 2.55, 0.0, -2.01], ["In", 3.25, 0.0, -0.04], ["N", 2.63, 1.7, 1.0]], "+1, not settled": [["Al", 0.66, 0.0, -2.25], ["Al", 0.84, 1.88, 1.13], ["Al", 0.84, -1.88, 1.13], ["Al", -2.59, 0.0, 0.0], ["N", -2.54, 1.53, 1.02], ["N", -2.49, 0.0, -1.9], ["N", -2.54, -1.53, 1.02], ["N", 0.28, 3.18, -0.03], ["N", 0.28, -3.18, -0.03], ["N", 0.06, -1.58, 2.78], ["N", 0.06, 1.58, 2.78], ["N", 2.45, 0.0, -2.12], ["N", 0.01, 1.63, -2.8], ["N", 0.01, -1.63, -2.8], ["N", 2.63, 1.69, 1.01], ["N", 2.63, -1.69, 1.01]]}}}, "notes": {"on all the methods": ["Charges from +2 to 0 were calculated, in a supercell of 64 atoms whose images lie 9.8 Å apart. There, at one mean-value k-point, away from Γ, VASP relaxed 75 defect structures with PBEsol, and then, with r²SCAN, the best at each charge that the defect held. A relaxation stops, often at its first step in the second functional, once it is predicted to gain under 4 meV more in the first or 8 meV in the second (16 after its first step), and that gain is counted. One that runs out of steps may have up to 50 meV left. The size correction (after Kumagai and Oba) uses a static permittivity of 8.3 to 9.5 by axis. Of the structures in PBEsol, 20 began from random distortions on the reported site, at charges of +2, +1 and 0. Where PBEsol left other forms near the best there, the lowest few were relaxed in r²SCAN too. That stage found no clearly lower state that is counted. Each of three sites of N had its own search through the charges. The numbers here are for the site N3, on which the defect costs least in PBEsol at a charge of +2. Of the six sites that N has, only three were calculated.", "The levels on the other sites are only for information, and are from r²SCAN's energies in the first supercell, counted from HSE06's valence-band top. On N2 it costs 0.72 eV more in mid-gap, and has (+2/+1) not settled; (+1/0) not settled. On N5 it costs 1.12 eV more in mid-gap, and has (+2/+1) at 3.73 eV; (+1/0) unsettled at 4.09 eV. So a lower state on another site may have been missed.", "Only the nearest neighbours are listed, so longer bonds may be left out.", "An element's sites are numbered in the order in which the structure lists them.", "Every value leaves out spin–orbit coupling, which in r²SCAN hardly changes the host's gap.", "The host was relaxed with its symmetry kept. On a coarser k-mesh that both codes took, VASP's gap with the supercell's PAW files differs from our DFT code's in HSE06 by −0.011 eV (−0.2%), and in DD-RSH-CAM by −0.041 eV (−0.8%). The conduction-band bottom is set by our DFT code's gap, so depths below it from VASP's cells would change by as much against VASP's own.", "DD-RSH-CAM's share of exact exchange comes from the electronic permittivity in r²SCAN, and wasn't made self-consistent. Fitted to the screening in the random-phase approximation on r²SCAN's bands, its inverse range is 1.43 Å⁻¹.", "The search can still miss a lower structure. In 91 settled defects of a random sample, twelve further random starting structures at each charge that they held lowered the least energy at some Fermi level by over 0.1 eV in 11, in r²SCAN's first supercell. The median of those falls was 0.4 eV (17% of the gap), and the largest 1.9 eV. Counting unstable charges too, 27 of 424 states fell by over 0.1 eV. This record's values include no such further random structures.", "To scale any error here, 0.1 eV is 2.2% of this crystal's gap in HSE06. The tests and other runs of ours that the methods' notes cite mostly used earlier builds of the programs."], "on r²SCAN": ["Aligned by the mean electrostatic potential, HSE06's valence-band top lies 0.63 eV below r²SCAN's, and its conduction-band bottom 0.09 eV above r²SCAN's, whose gap is 3.81 eV with the supercell's settings. Unless it is said below, a deep level stays put while those edges move, so its depth changes by that edge's shift.", "With r²SCAN, VASP also relaxed the states that are stable or nearly so in a larger supercell, of 128 atoms whose images lie 12.0 Å apart, and corrected them likewise. That changed their energies by −0.07 eV at +2 and +0.06 eV at +1 with the electron trapped. One more state was run in that cell, but at a charge of 0 in a form that isn't r²SCAN's stable one, a carrier that was held in the first cell didn't stay localised there by our test, which can be too strict, so its energy is less sure. The results include those changes, while the structures and the relaxation that follows a capture are the first cell's. Any other charge takes the change of the nearest one that was repeated without a trapped carrier. Counting from the valence-band top, the first cell alone gave (+2/+1) at 3.88 eV; (+1/0) not settled. Not all of that is settled. A still larger cell might move (+2/+1) by up to as much again, either way.", "It isn't known whether the defect can turn negative.", "At a charge of +2, it has 4 Al at 2.32 to 2.62 Å, where N had 4 Al at 1.94 Å, and one Al atom has moved 0.7 Å away from the defect's site. At a charge of +1 the defect has the localised electron. 33% of its orbital is on one In, with 42% in all on four N nearby. The In's 4 bonds to N, of 2.08 to 2.18 Å, lengthen by between 0.05 and 0.16 Å.", "At a charge of 0 it or the atoms near it can rearrange, but the best such structure that was found misses being stable by 0.16 eV where it comes nearest: it has 4 Al at 2.30 to 2.74 Å, where N had 4 Al at 1.94 Å, and 2 Al atoms have moved 0.7 to 0.8 Å away from the defect's site.", "By these energies the crystal can't form from N₂ at 1000 K and 1 bar (−1.03 eV for N), so, of the growths that its competing phases allow, the one that needs the least of that gas is taken, whether or not it is the best. These energies put the crystal 45 meV per atom above its competing phases of other formulas, so it is taken as level with them, which narrows the chemical potentials' range or fixes them.", "The following capture's numbers are only for information, and aren't settled, since the energy of one of its two charges isn't. At a charge of +1 the defect can capture a hole from the valence-band top, which frees 4.00 eV. The atoms then move, by 1.5 amu^½ Å in mass-weighted distance, and give 0.90 eV to phonons, so the emission peaks at 3.11 eV. Of that relaxation, 0.27 eV is the correction for the cell's size, mostly for the ions' polarisation beyond it. The motion and its forces are only those within the cell. By the forces that set off that motion, the phonons' mean energy is 78 meV, and so the Huang–Rhys factor is 11. That makes the band 0.62 eV wide at half its height in the cold, and 0.65 eV at 300 K. The two states' parabolas cross 2.7 eV up, which is the classical barrier to capture without light. Any error in HSE06's gap passes into these energies.", "These further numbers aren't settled. By r²SCAN's own states, at +2, +1 and 0, without the trapped one, the metastable (+1/0) lies 0.21 eV below the conduction-band bottom, and (+2/0) lies 0.21 eV below the conduction-band bottom.", "At a charge of +1 the electron is loosely trapped. In our tests such ones came out up to 1.1 eV deeper than in HSE06, so that charge's energy and levels aren't settled. Whether a charge more negative than +1 is stable isn't known, since that turns on an energy that this method can't give.", "These numbers aren't settled, and are only for information. With the Fermi level at the valence-band top, the formation energy came out at 2.89 eV at a charge of +1 and 7.37 eV or less at 0. A bound isn't a run's energy, but that of the next charge with a weakly bound carrier added. A localised carrier's energy is from an orbital of the distorted cell without it, and moves with its band edge from r²SCAN to HSE06. Counted from the valence-band top, the runs put the level (+2/+1) at 4.00 eV.", "With the Fermi level less than 0.56 eV above the valence-band top its energy is below zero, so it would form until it had pushed the Fermi level back.", "The supercell's shape and volume were held, and the strain around this Cl reaches its images, so the formation energies may be too high or too low.", "HSE06 often makes so wide a gap too narrow, by a few tenths of an eV or, in the widest, by over 2 eV, so levels may lie further from one edge or both than is given, and one just inside the true gap may be missed. The edges' error also passes into the formation energies of charged states, and of those with a shallow or localised carrier.", "The chemical potentials rest on energies at 0 K in r²SCAN, by our DFT code, of the elements, the host and any competing phases, each relaxed within its symmetry and searched for lower magnetic states in small cells. Those phases were picked from lists of known and predicted crystals by earlier calculations and learned potentials' estimates, so one may have been missed. Unmeasured cells that seem to be only the host with a little of the guest weren't counted."], "on HSE06": ["Our DFT code then relaxed the perfect cell and four of the defect's structures in HSE06, on the same lattice. The perfect cell's atoms moved by up to 0.01 Å, which gained 0.01 eV, and the defect's structures were given the same moves beforehand. The valence-band top and the gap of 4.54 eV are HSE06's by our DFT code for the crystal's own cell, whose atoms were relaxed likewise, but on a k-mesh and with its symmetry kept. That widened the gap by 0.01 eV.", "At each structure's end our DFT code searched for a lower electronic state, with the net spin free. The atoms were held in that search, so it can miss a state that is lower only once they have moved. For the states that count it found none more than 0.03 eV lower.", "With r²SCAN, VASP also relaxed the states that are stable or nearly so in a larger supercell, of 128 atoms whose images lie 12.0 Å apart, and corrected them likewise. That changed their energies by −0.07 eV at +2 and +0.06 eV at +1. One more state was run in that cell, but at a charge of 0 in a form that isn't r²SCAN's stable one, a carrier that was held in the first cell didn't stay localised there by our test, which can be too strict, so its energy is less sure. HSE06 wasn't run in that cell, and its energies at those charges are given the same changes. A still larger cell might move a level by up to as much again, either way. Any other charge takes the change of the nearest one that was repeated without a trapped carrier. Where its own electron is spread and not trapped, that state takes the change of the one without it.", "As the Fermi level rises through the gap, the defect's charge seems to go from +2 to 0. (+2/0) isn't settled: at a charge of +1, the study in r²SCAN, with self-interaction taken out, traps its electron, and the hybrid binds it less than that study does, and by under 0.6 eV if at all, starting from a structure from that study. Whatever that state's energy, the charges +2 and 0 cross 4.25 eV above the valence-band top and 0.29 eV below the conduction-band bottom. The charge of 0 may not be stable at all, since the state at a charge of +1 may lie lower. No negative state was found to be stable in the gap.", "Counting from the valence-band top, the study from r²SCAN's energies, in HSE06's gap of 4.53 eV on r²SCAN's structure, has (+2/+1) at 4.00 eV; (+1/0) not settled. That study's energy at a charge of +1 isn't plain r²SCAN's, whose self-interaction tends to spread a carrier. The trapped electron's energy is taken from its orbital, as calculated in the same structure without that carrier. Not all of that study's levels are settled.", "At a charge of +2, it has 4 Al at 2.34 to 2.62 Å, where N had 4 Al at 1.94 Å, and one Al atom has moved 0.7 Å away from the defect's site. At a charge of 0, it has 4 Al at 2.31 to 2.74 Å, where N had 4 Al at 1.94 Å, and 2 Al atoms have moved 0.7 to 0.8 Å away from the defect's site.", "The defect's own relaxation in HSE06 gained 0.00 eV at +2 and 0.01 eV at 0. With self-interaction taken out, the study in r²SCAN traps an electron 0.53 eV from the conduction-band bottom, at a charge of +1. Methods can differ by half an eV or more on such a carrier, even on one structure.", "No run was made at a negative charge, since the search stops where PBEsol shows no level of the defect's own for more electrons, so such a state isn't ruled out.", "These further numbers aren't settled. A state at a charge of +1 isn't counted, since a carrier is bound less than in r²SCAN with its self-interaction taken out. If it is counted, then by HSE06's own states, at +2, +1 and 0, the metastable (+2/+1) lies 0.11 eV below the conduction-band bottom.", "HSE06 often makes so wide a gap too narrow, by a few tenths of an eV or, in the widest, by over 2 eV, so levels may lie further from one edge or both than is given, and one just inside the true gap may be missed."], "on DD-RSH-CAM": ["Our DFT code then relaxed the perfect cell and four of the defect's structures in DD-RSH-CAM, on the same lattice. The perfect cell's atoms moved by up to 0.01 Å, which gained 0.01 eV, and the defect's structures were given the same moves beforehand. The valence-band top and the gap of 5.22 eV are DD-RSH-CAM's by our DFT code for the crystal's own cell, whose atoms were relaxed likewise, but on a k-mesh and with its symmetry kept. That widened the gap by 0.01 eV. DD-RSH-CAM's share of exact exchange falls from 100% at short range to 22% at long range, which is the inverse of the crystal's electronic permittivity, and is half way between at 0.3 Å.", "A carrier that is widely spread in r²SCAN isn't shown to be localised in the hybrid. Such an electron's level is less sure. The levels beside a charge of 0 aren't settled.", "At each structure's end our DFT code searched for a lower electronic state, with the net spin free. The atoms were held in that search, so it can miss a state that is lower only once they have moved. For the states that count it found none more than 0.03 eV lower.", "With r²SCAN, VASP also relaxed the states that are stable or nearly so in a larger supercell, of 128 atoms whose images lie 12.0 Å apart, and corrected them likewise. That changed their energies by −0.07 eV at +2 and +0.06 eV at +1. One more state was run in that cell, but at a charge of 0 in a form that isn't r²SCAN's stable one, a carrier that was held in the first cell didn't stay localised there by our test, which can be too strict, so its energy is less sure. DD-RSH-CAM wasn't run in that cell, and its energies at those charges are given the same changes. A still larger cell might move a level by up to as much again, either way. Any other charge takes the change of the nearest one that was repeated without a trapped carrier. Where its own electron is spread and not trapped, that state takes the change of the one without it.", "As the Fermi level rises through the gap, the defect's charge seems to go from +2 to 0. (+2/0) isn't settled, and came out 4.82 eV above the valence-band top and 0.39 eV below the conduction-band bottom. It takes more than one electron at once (negative U), and there the charge +1 lies 0.13 eV higher. No negative state was found to be stable in the gap.", "Counting from the valence-band top, the study from r²SCAN's energies, in HSE06's gap of 4.5 eV, has (+2/+1) at 4.00 eV; (+1/0) not settled. That puts (+2/+1) 0.53 eV below HSE06's conduction-band bottom. That study's energy at a charge of +1 isn't plain r²SCAN's, whose self-interaction tends to spread a carrier. The trapped electron's energy is taken from its orbital, as calculated in the same structure without that carrier. Not all of that study's levels are settled.", "At a charge of +2, it has 4 Al at 2.34 to 2.64 Å, where N had 4 Al at 1.94 Å, and one Al atom has moved 0.7 Å away from the defect's site. At a charge of 0, it has 4 Al at 2.31 to 2.76 Å, where N had 4 Al at 1.94 Å, and 2 Al atoms have moved 0.7 to 0.9 Å away from the defect's site.", "The defect's own relaxation in DD-RSH-CAM gained 0.01 eV at +2, 0.01 eV at +1 and 0.02 eV at 0. With self-interaction taken out, the study in r²SCAN traps an electron 0.53 eV from the conduction-band bottom, at a charge of +1. Methods can differ by half an eV or more on such a carrier, even on one structure.", "The following capture's numbers are only for information, and aren't settled, since one of its two states isn't counted as stable. At a charge of 0 the defect can capture a hole from the valence-band top, which frees 4.69 eV. The atoms then move, by 5.3 amu^½ Å in mass-weighted distance, and give 1.50 eV to phonons, so the emission peaks at 3.19 eV. Of that relaxation, 0.20 eV is the correction for the cell's size, mostly for the ions' polarisation beyond it. The motion and its forces are only those within the cell. By the forces that set off that motion, the phonons' mean energy is 54 meV, and so the Huang–Rhys factor is 28. That makes the band 0.67 eV wide at half its height in the cold, and 0.76 eV at 300 K. The two states' parabolas cross 1.7 eV up, which is the classical barrier to capture without light. Any error in DD-RSH-CAM's gap passes into these energies. This capture is at the level (+1/0), 4.69 eV above the valence-band top and 0.53 eV below the conduction-band bottom. That isn't among the levels above, since the state at a charge of +1 misses being stable by 0.13 eV where it comes nearest. In that state, with one unpaired electron and 49% of the atoms' spin on one In and two N, it has 4 Al at 2.34 to 2.62 Å, where N had 4 Al at 1.94 Å, and one Al atom has moved 0.7 Å away from the defect's site.", "No run was made at a negative charge, since the search stops where PBEsol shows no level of the defect's own for more electrons, so such a state isn't ruled out."]}, "run_times": ["HSE06 single point, with a search for lower states, in our DFT code (64 atoms): 89 s on 8 vCPUs (AMD EPYC).", "HSE06 relaxation, with a search for lower states, in our DFT code, 5 runs (64 atoms): 68 to 932 s each on 8 vCPUs (AMD EPYC, Intel Xeon).", "HSE06 band edges of the host in our DFT code (16 atoms): 20 s on 16 vCPUs (AMD EPYC).", "HSE06 relaxation of the host's own cell in our DFT code (16 atoms): 82 s on 8 vCPUs (Intel Xeon).", "HSE06 band edges of the host in our DFT code (16 atoms): 69 s on 8 vCPUs (Intel Xeon).", "DD-RSH-CAM single point, with a search for lower states, in our DFT code, 2 runs (64 atoms): 201 to 302 s each on 8 vCPUs (AMD EPYC).", "DD-RSH-CAM relaxation, with a search for lower states, in our DFT code, 5 runs (64 atoms): 85 to 838 s each on 8 vCPUs (AMD EPYC, Intel Xeon).", "DD-RSH-CAM band edges of the host in our DFT code (16 atoms): 29 s on 16 vCPUs (AMD EPYC).", "DD-RSH-CAM relaxation of the host's own cell in our DFT code (16 atoms): 123 s on 8 vCPUs (Intel Xeon).", "DD-RSH-CAM band edges of the host in our DFT code (16 atoms): 55 s on 8 vCPUs (Intel Xeon).", "HSE06 single point of a reference in our DFT code, 2 runs (2 atoms): 6 to 8 s each on 8 vCPUs (AMD EPYC).", "r²SCAN single point, with a search for lower states, in our DFT code, 3 runs (64 atoms): 17 to 59 s each on 8 vCPUs (AMD EPYC, Intel Xeon).", "r²SCAN single point of a reference in our DFT code, 2 runs (2 atoms): 3 to 5 s each on 8 vCPUs (AMD EPYC)."]}